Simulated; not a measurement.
{"formula": "CaIr6Ga12", "space_group": "R-3m", "property": "electric field gradients and quadrupole couplings", "method": {"name": "r²SCAN", "program": "dft", "known_error": "These runs use's own PAW data, which differ from the ground state's."}, "notes": ["The gradients are for atoms at rest. Vzz is the tensor's principal value of largest size. A coupling is the size of eQVzz/h, for the isotope's tabulated quadrupole moment Q (Stone, IAEA, INDC(NDS)-0833, 2021). A site's number counts its element's sites in the structure's order.", "Spin–orbit coupling is left out, which can move the gradients at and beside Ir. In our tests it moved some heavy elements' by next to nothing, and Bi's in Bi₂Se₃ by over half."], "caution": "Some of these results are doubtful; see the notes after them.", "values": {"sites": {"Ca": {"Vzz_1e21_V_per_m2": -1.26, "asymmetry": 0.0, "isotope": "43Ca", "quadrupole_coupling_size_MHz": 1.24, "highest_NQR_line_MHz": 0.265}, "Ir": {"Vzz_1e21_V_per_m2": 10.0, "asymmetry": 0.95, "Vzz_axis": "at 79° to its shortest bond (to Ga)", "isotope": "191Ir", "quadrupole_coupling_size_MHz": 198, "highest_NQR_line_MHz": 113}, "Ga1": {"Vzz_1e21_V_per_m2": 8.01, "asymmetry": 0.04, "isotope": "69Ga", "quadrupole_coupling_size_MHz": 33.1, "highest_NQR_line_MHz": 16.6}, "Ga2": {"Vzz_1e21_V_per_m2": 8.89, "asymmetry": 0.54, "isotope": "69Ga", "quadrupole_coupling_size_MHz": 36.7, "highest_NQR_line_MHz": 19.2}}}, "structure": {"cell": {"a": 11.442, "c": 8.5}, "sites": [["Ca", "3a", 0, 0, 0], ["Ir", "18h", 0.1372, 0.8628, 0.5894], ["Ga", "18g", 0.3832, 0, 0.5], ["Ga", "18h", 0.0937, 0.9063, 0.3121]], "relaxed_in": "r²SCAN", "starting_structure": "a calculated one from the Alexandria database"}, "ground_state": {"method": "r²SCAN", "program": "dft", "energy_above_hull_meV_per_atom": 85, "magnetic_order": "none"}, "notes_on_the_results": {"notes": ["At Ir, a coarser mesh of k-points changes the gradient by 7%.", "By Löwdin's projections in the DFT code, Ir's d orbitals hold 8.15 electrons, and dxy + dx²−y² − (dxz + dyz)/2 − dz² is −0.08, with z along the axis of Vzz. These counts move charge from anions to cations, so they compare only between sites with like neighbours, and to about 0.03 electron. A positive imbalance makes Vzz more positive, but uneven p orbitals, which aren't counted, often outweigh it.", "The gradient at Ir is less sure than the known error says.", "At Ca, Ga1 and Ga2, a coarser mesh of k-points may change the gradient by up to a quarter, or by 0.04 × 10²¹ V/m² where it is small.", "Where the asymmetry is near 1, Vzz's sign and axis say little."]}, "run_times": {"this_property": ["r²SCAN single point with electric field gradients (19 atoms, 9×9×9 k-mesh): 75 s on 4 vCPUs (Intel Xeon).", "r²SCAN single point with electric field gradients on a coarser k-mesh as a check (19 atoms, 7×7×7 k-mesh): 83 s on 4 vCPUs (Intel Xeon).", "r²SCAN single point (19 atoms, 7×7×7 k-mesh): 30 s on 16 vCPUs (Intel Xeon).", "Together these used 19 vCPU-minutes."]}}